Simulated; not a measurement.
{"formula": "Y6Ge2PTe3", "space_group": "C2/m", "property": "plasma frequency and Fermi velocity", "method": {"name": "r²SCAN+rVV10", "program": "The DFT code and BoltzTraP2 26.3.1", "known_error": "In our tests on 28 metals, its plasma frequencies missed the measured ones by 13% in the median and were mostly too high, most of all in the magnets Fe and FeSn, at 1.7 and 2.6 times the measured."}, "notes": ["BoltzTraP2 interpolated the bands from 1411 irreducible k-points. The sums over the Fermi surface are at 300 K, without spin–orbit coupling. The plasma frequency is Drude's, unscreened. All electrons are taken to have one mean free path λ, which isn't calculated. Correlations that make electrons heavier are left out."], "values": {"plasma_frequency_eV": 2.95, "rms_fermi_velocity_1e5_m_per_s": 6.61, "resistivity_times_mean_free_path_1e-16_ohm_m2": 38.1, "lowest_plasma_frequency_eV": 2.56, "highest_plasma_frequency_eV": 3.19, "resistivity_times_mean_free_path_along_best_axis_1e-16_ohm_m2": 32.6, "resistivity_times_mean_free_path_along_worst_axis_1e-16_ohm_m2": 48.9}, "structure": {"cell": {"a": 18.573, "b": 4.196, "c": 8.541, "beta": 104.77}, "sites": [["Y", "4i", 0.1588, 0, 0.0996], ["Y", "4i", 0.1732, 0, 0.5658], ["Y", "4i", 0.4925, 0, 0.7698], ["Ge", "4i", 0.3342, 0, 0.6689], ["P", "2a", 0, 0, 0], ["Te", "2c", 0, 0, 0.5], ["Te", "4i", 0.334, 0, 0.1663]], "relaxed_in": "r²SCAN+rVV10", "starting_structure": "a calculated one from the Alexandria database"}, "ground_state": {"method": "r²SCAN+rVV10", "program": "dft", "energy_above_hull_meV_per_atom": 1, "magnetic_order": "none"}, "notes_on_the_results": {"notes": ["The plasma frequency is 3.19 eV along b, 3.05 at 30° from [101] and 2.56 at 12° from [10−1], with a root mean square of 2.95. On their own k-mesh, these sums have 0.20 states per eV and atom at the Fermi level.", "The resistivity times λ is 32.6 × 10⁻¹⁶ Ω m² along b, 36.4 at 27° from the normal to the ab plane and 48.9 at 5° from [10−1], with a harmonic mean of 38.1."]}, "run_times": {"this_property": ["r²SCAN+rVV10 single point with band energies, 7 runs (12 atoms, 160 k-points): from 16 s (bands at 80 k-points) to 60 s (bands at 1,411 k-points) on 16 vCPUs (AMD EPYC), summing to 3.4 min.", "BoltzTraP2, band interpolation and Boltzmann transport, 4 runs (12 atoms): from 3 s (3 bands, 80 irreducible k-points) to 10 s (4 bands, 1,411 irreducible k-points) on 4 vCPUs (AMD EPYC), summing to 20 s.", "Together these used 55 vCPU-minutes."]}}